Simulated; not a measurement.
{"subject": "Si with Te on 0.781% of the Si sites (3.9×10²⁰ cm⁻³)", "series": ["Dopants on 0.781% of the Si sites of Si (3.9×10²⁰ cm⁻³)", "Te in Si"], "host": {"name": "Si", "space_group": "Fd-3m", "conventional_vectors_ang": {"a": [5.444, 0.0, 0.0], "b": [0.0, 5.444, 0.0], "c": [0.0, 0.0, 5.444]}, "about": "Its lattice was relaxed beforehand in our DFT code, with r²SCAN.", "conduction_edge_at": "0.83 of the way from Γ to X", "valence_edge_at": "Γ"}, "cell": {"about": "One neutral dopant in a periodic cell with the undoped lattice, so the dopants form an ordered array, all of them substitutional, with no pairs, clusters or compensating defects. It doesn't show whether so much can be dissolved, or how much of it would be active in a real sample. In particular, one neutral dopant can't form a negative DX centre by taking another's electron.", "formula": "Si127Te", "nearest_dopants_apart_ang": 15.4, "vectors_ang": [[0.0, 10.889, 10.889], [10.889, 0.0, 10.889], [10.889, 10.889, 0.0]]}, "structure": {"method": "r²SCAN in VASP 6.6.1 (our patched build), on a k-mesh of 3×3×3, through Γ, with our own optimiser. PBEsol first relaxed 6 starts with no symmetry in a cell of 64 atoms: the dopant on its site, with its neighbours moved out or in, with a bond broken in either of two ways, and shaken. r²SCAN then relaxed the lowest few there, each with the symmetry that it nearly had, and the best once more with no symmetry and a bond stretched. The lowest, and up to three others that might be lower at this concentration, were then relaxed in this cell. A form with less symmetry is taken only if it's lower by about 0.03 eV. In r²SCAN, a dopant whose valence differs from the replaced atom's began with a moment, and unless one is given lost it, or was lower without it. A hybrid's own relaxation, which wasn't run, might trap a carrier that this leaves free.", "known_error": "The search can miss a lower form for a dopant with two or more spare electrons. ", "site": "Si site, beside 4 Si", "point_group": "-43m", "keeps_the_site's_symmetry": true, "dopant's_move_ang": 0.0, "bonds_ang": ["Si 2.647", "Si 2.647", "Si 2.647", "Si 2.647"], "the_replaced_atom's_bonds_ang": ["Si 2.357", "Si 2.357", "Si 2.357", "Si 2.357"], "atoms_near_the_dopant_ang": ["Te 0.000 0.000 0.000", "Si -1.528 1.528 1.528", "Si 1.528 -1.528 1.528", "Si -1.528 -1.528 -1.528", "Si 1.528 1.528 -1.528", "Si 2.759 2.759 0.023", "Si -2.759 -2.758 0.023", "Si 2.759 0.023 2.758", "Si -0.023 -2.758 2.759", "Si -2.759 0.023 -2.759", "Si -0.023 2.759 -2.759", "Si 0.023 2.759 2.758", "Si -2.759 -0.023 2.758", "Si -2.759 2.759 -0.023", "Si 0.023 -2.759 -2.759", "Si 2.759 -0.023 -2.759", "Si 2.759 -2.759 -0.023"]}, "lattice_strain": {"method": "r²SCAN in VASP 6.6.1 (our patched build): the doped cell's stress, less the undoped cell's and corrected for the plane waves' cutoff and the forces left on its atoms, over the host's stiffness. This is the strain that would free the cell, to first order, averaged over the dopant's orientations. It includes the free carriers' own effect. The bands below are at the undoped lattice, and the gap's further change is the undoped host's under this strain, in r²SCAN.", "known_error": "Against measured lattices, for 17 dopants in Si, Ge, diamond, GaAs, GaSb and two oxides, the median error in the strain over the dopants' density was 0.25 Å³, or 9%, with every sign right, which passed our check. In those oxides, Nb's in SrTiO₃ was 1% too large, and Sn's in In₂O₃ 37% too small. It has no layered host.", "mean_linear_strain_percent": 0.129, "linear_strain_over_the_dopants'_density_ang3": 3.33, "gap's_further_change_eV": 0.007}, "bands": {"method": "Each method is a self-consistent run in VASP 6.6.1 (our patched build) on the structure above, with a Gaussian smearing of 0.08 eV and no spin–orbit coupling. Our own script unfolds its orbitals by projecting them on the host's Bloch states. A doped cell's band edge is where most of the weight of the host's edge state has gone, so the dopant's own states may lie in the gap beyond it. Where the dopant splits degenerate states, an edge or valley is the mean of those that fold onto one k-point of the cell. Changes are from the same cell with no dopant, and an edge's own shift is against the mean potential at the cores of the host's atoms beyond the dopant's neighbours. A share on an atom is that of the weight within all the atoms' spheres. Carriers count as free where over half of their orbital (or 35%, if that gives a whole number of them) lies on the host's few states nearest the edge, or nearly all on its nearest dozen, and the edge itself holds some. Two filled orbitals that share one such state evenly count as one. The plane waves reach 330 eV, with the PAW files Si_GW and Te_GW. The undoped host's Fermi surface for that many carriers comes from fine k-meshes of its primitive cell, in the same method, at 0 K, and gives the rigid bands' values. The unfolded band's shift and slope at 4 pairs of k-points then give the values with the dopant, and those with the same carriers in a uniform background in its place. Those points lie away from the array's Bragg planes, on HSE06's surface for the nearest of 0.5, 1, 2 or 3 carriers in the cell. An ordered array also slows an orbital just by mixing in the host's states that it folds nearby, as a random alloy wouldn't. So the slope is divided by that which the same mixture of up to 14 of the nearest would have in the rigid bands. The Fermi level and the edges keep the array's repulsion between those states, except among nearly level ones, whose mean is taken. The optical mass is ne²/ε₀ωp², with ωp unscreened, so a measured plasma edge lies lower by about √ε∞. It has no enhancement by phonons. None of these functionals has the carriers' dynamical screening, which narrows a real doped crystal's gap, and only the hybrid has part of their exchange. The array folds host states near the conduction edge onto each other, and the dopant's self-consistent potential mixes them. The scattering potential is the root-mean-square matrix element between those that first become nearly level, about 0.04 eV from the edge and 0.58 Å⁻¹ apart, times the cell's volume. Where a second band is nearly level at the same wavevector, the mean includes the element with it too, which may be zero by symmetry. In the Born approximation the rate of scattering between them goes as its square. It isn't a mobility, and says nothing of scattering between other states. It's left out where the dopant mixes them strongly with further levels.", "known_error": "The masses missed our check against measured plasma energies: for 10 pairs of host and dopant, HSE06's median error was 32%, and the meta-GGAs' 19 to 34%. In HSE06, Mo in In₂O₃ got no mass, and counts as a miss. P in Ge was within 1%, Sn in In₂O₃ about 10% too light, C in GaAs 45% too heavy, and Nb in SrTiO₃ 65% too light. Two labs' masses for Al in ZnO themselves differ by a factor of 1.8. The rise of the absorption edge, or of the Fermi level over the valence edge, missed our check: for 10 donors in oxides and GaN, HSE06's was always above the measured one, by a median of 0.24 eV, or 82%, and the meta-GGAs' by 0.23 to 0.29 eV. It had the right order in 39 of the 41 pairs of one lab's samples that differ by over 0.05 eV. The gap's narrowing by carriers missed our check: for Si in β-Ga₂O₃ and Zn in GaAs, HSE06 gave only about 12% of that inferred from measurements, and the meta-GGAs about 5%. In our tests on F in ZnO and Al in Si, a cutoff of 620 eV with finer grids moved the meta-GGAs' change of gap, Fermi level and mass by at most 1%. For Al in 54 atoms of Si, a finer k-mesh moved HSE06's by 3%, 1% and under 1%. The array's shape matters. For 147 dopants in two shapes of cell, scaled to one concentration, r²SCAN's change of gap differed by a median of 0.012 eV (28% of it), and for one in ten by over 0.04 eV, or more than its own size. Between two shapes of cell, for 120 donors and acceptors in r²SCAN, the dopant's effect on the Fermi level differed by a median of 0.006 eV (2% of its depth), and for one in ten by over 0.04 eV (9%). Its effect on the mass differed by under 4% of the mass for nine in ten.", "HSE06, a screened hybrid": {"k_mesh": "2×2×2, through Γ", "spin": "It was run without spin.", "outcome": "Each dopant gives 2 free electrons to the host's conduction band, or 7.7×10²⁰ cm⁻³.", "undoped_gap_eV": 1.143, "gap_change_eV": -0.102, "conduction_edge": {"shift_eV": -0.141, "weight_kept_percent": 80, "on_the_dopant_percent": 8.3, "split_between": [{"shift_eV": -0.141, "weight_percent": 80}, {"shift_eV": 0.3, "weight_percent": 11}]}, "valence_edge": {"shift_eV": -0.04, "weight_kept_percent": 99, "on_the_dopant_percent": 1.1}, "free_electrons": {"undoped_in_a_uniform_background": {"gap_change_eV": -0.027, "fermi_level_above_the_conduction_edge_eV": 0.246, "optical_mass_in_electron_masses": 0.347, "unscreened_plasma_energy_eV": 1.76}, "undoped_with_rigid_bands": {"fermi_level_above_the_conduction_edge_eV": 0.243, "optical_mass_in_electron_masses": 0.35, "unscreened_plasma_energy_eV": 1.75, "states_at_the_fermi_level_per_eV_cm3": 5.8e+21}}, "scattering_potential_for_electrons_eV_ang3": 48.0, "notes": ["We couldn't follow the unfolded band at the sampled k-points, where the dopant mixes strongly with it or another band crosses it, so it's given no Fermi level or mass."]}, "r²SCAN, a meta-GGA": {"k_mesh": "5×5×5, through Γ", "spin": "It was started with a moment, and lost it.", "outcome": "Each dopant gives 2 free electrons to the host's conduction band, or 7.7×10²⁰ cm⁻³.", "undoped_gap_eV": 0.779, "gap_change_eV": -0.068, "conduction_edge": {"shift_eV": -0.109, "weight_kept_percent": 85, "on_the_dopant_percent": 7.4, "split_between": [{"shift_eV": -0.109, "weight_percent": 85}, {"shift_eV": 0.315, "weight_percent": 9}]}, "valence_edge": {"shift_eV": -0.041, "weight_kept_percent": 98, "on_the_dopant_percent": 1.1}, "free_electrons": {"undoped_in_a_uniform_background": {"gap_change_eV": -0.008, "fermi_level_above_the_conduction_edge_eV": 0.238, "optical_mass_in_electron_masses": 0.358, "unscreened_plasma_energy_eV": 1.73}, "undoped_with_rigid_bands": {"fermi_level_above_the_conduction_edge_eV": 0.237, "optical_mass_in_electron_masses": 0.358, "unscreened_plasma_energy_eV": 1.73, "states_at_the_fermi_level_per_eV_cm3": 6e+21}, "rigid_bands'_change_with_spin_orbit_coupling": {"fermi_level's_depth_eV": 0.0, "optical_mass_percent": 0}}, "scattering_potential_for_electrons_eV_ang3": 29.0, "notes": ["We couldn't follow the unfolded band at the sampled k-points, where the dopant mixes strongly with it or another band crosses it, so it's given no Fermi level or mass."]}, "TASK, a meta-GGA made for band gaps": {"k_mesh": "5×5×5, through Γ", "spin": "It was started with a moment, and lost it.", "outcome": "Each dopant gives 2 free electrons to the host's conduction band, or 7.7×10²⁰ cm⁻³.", "undoped_gap_eV": 1.024, "gap_change_eV": -0.098, "conduction_edge": {"shift_eV": -0.142, "weight_kept_percent": 77, "on_the_dopant_percent": 8.3, "split_between": [{"shift_eV": -0.142, "weight_percent": 76}, {"shift_eV": 0.024, "weight_percent": 8}, {"shift_eV": 0.285, "weight_percent": 13}]}, "valence_edge": {"shift_eV": -0.044, "weight_kept_percent": 99, "on_the_dopant_percent": 1.2}, "free_electrons": {"undoped_in_a_uniform_background": {"gap_change_eV": -0.018, "fermi_level_above_the_conduction_edge_eV": 0.249, "optical_mass_in_electron_masses": 0.344, "unscreened_plasma_energy_eV": 1.76}, "undoped_with_rigid_bands": {"fermi_level_above_the_conduction_edge_eV": 0.247, "optical_mass_in_electron_masses": 0.346, "unscreened_plasma_energy_eV": 1.76, "states_at_the_fermi_level_per_eV_cm3": 5.8e+21}}, "scattering_potential_for_electrons_eV_ang3": 55.0, "notes": ["We couldn't follow the unfolded band at the sampled k-points, where the dopant mixes strongly with it or another band crosses it, so it's given no Fermi level or mass."]}, "LAK, a meta-GGA made for gaps and bonding": {"k_mesh": "5×5×5, through Γ", "spin": "It was started with a moment, and lost it.", "outcome": "Each dopant gives 2 free electrons to the host's conduction band, or 7.7×10²⁰ cm⁻³.", "undoped_gap_eV": 1.136, "gap_change_eV": -0.086, "conduction_edge": {"shift_eV": -0.125, "weight_kept_percent": 78, "on_the_dopant_percent": 8.8, "split_between": [{"shift_eV": -0.126, "weight_percent": 78}, {"shift_eV": 0.024, "weight_percent": 7}, {"shift_eV": 0.274, "weight_percent": 13}]}, "valence_edge": {"shift_eV": -0.04, "weight_kept_percent": 99, "on_the_dopant_percent": 1.1}, "free_electrons": {"undoped_in_a_uniform_background": {"gap_change_eV": -0.004, "fermi_level_above_the_conduction_edge_eV": 0.233, "optical_mass_in_electron_masses": 0.372, "unscreened_plasma_energy_eV": 1.69}, "undoped_with_rigid_bands": {"fermi_level_above_the_conduction_edge_eV": 0.233, "optical_mass_in_electron_masses": 0.372, "unscreened_plasma_energy_eV": 1.69, "states_at_the_fermi_level_per_eV_cm3": 6.1e+21}}, "scattering_potential_for_electrons_eV_ang3": 42.0, "notes": ["We couldn't follow the unfolded band at the sampled k-points, where the dopant mixes strongly with it or another band crosses it, so it's given no Fermi level or mass."]}, "agreement": "The methods agree on the number of free carriers. At the undoped lattice the gap narrows in HSE06, r²SCAN, TASK and LAK."}, "run_times": ["PBEsol relaxation of a doped cell in VASP, 6 runs (64 atoms): 151 to 350 s each on 8 vCPUs (AMD EPYC, Intel Xeon).", "r²SCAN relaxation of a doped cell in VASP, 2 runs (64 atoms): 482 to 647 s each on 16 vCPUs (AMD EPYC).", "r²SCAN relaxation of a doped cell in VASP, 3 runs (64 to 128 atoms): 641 to 1,359 s each on 32 vCPUs (AMD EPYC).", "r²SCAN bands of the doped cell in VASP, 2 runs (128 atoms): 2,265 to 2,506 s each on 32 vCPUs (AMD EPYC).", "r²SCAN stress of the doped cell in VASP (128 atoms): 3,332 s on 32 vCPUs (AMD EPYC).", "r²SCAN stress of the undoped cell in VASP (128 atoms): 2,045 s on 32 vCPUs (AMD EPYC).", "r²SCAN bands of the undoped cell in VASP (128 atoms): 3,886 s on 32 vCPUs (Intel Xeon).", "r²SCAN bands of the undoped cell with carriers in a uniform background in VASP (128 atoms): 2,453 s on 32 vCPUs (AMD EPYC).", "TASK bands of the doped cell in VASP (128 atoms): 3,976 s on 32 vCPUs (AMD EPYC).", "TASK bands of the undoped cell in VASP (128 atoms): 1,367 s on 32 vCPUs (AMD EPYC).", "TASK bands of the undoped cell with carriers in a uniform background in VASP (128 atoms): 1,401 s on 32 vCPUs (Intel Xeon).", "LAK bands of the doped cell in VASP (128 atoms): 3,967 s on 32 vCPUs (AMD EPYC).", "LAK bands of the undoped cell in VASP (128 atoms): 1,409 s on 32 vCPUs (AMD EPYC).", "LAK bands of the undoped cell with carriers in a uniform background in VASP (128 atoms): 1,122 s on 32 vCPUs (AMD EPYC).", "HSE06 bands of the doped cell in VASP (128 atoms): 8,932 s on 32 vCPUs (Intel Xeon).", "HSE06 bands of the undoped cell in VASP (128 atoms): 11,641 s on 32 vCPUs (AMD EPYC).", "HSE06 bands of the undoped cell with carriers in a uniform background in VASP (128 atoms): 14,742 s on 32 vCPUs (AMD EPYC)."]}